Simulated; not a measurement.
{"formula": "CoFeAlO4", "space_group": "P4_1", "property": "effective masses", "method": {"name": "r²SCAN+U without spin–orbit coupling or phonons, as the bare bands' conductivity masses, averaged over each edge's carriers at 300 K", "program": "The DFT code and BoltzTraP2 26.3.1"}, "notes": ["A carrier's mass is the harmonic mean over directions.", "The distance to the next band is the least at one k-point, among the states within 0.1 eV of the edge.", "A density-of-states mass is that of one band with both spins which would hold as many carriers.", "The moments are held in their order, which a real crystal may have lost at 300 K. Another order, even of nearly the same energy, can halve or double a heavy mass.", "Values are capped at 50 mₑ. A heavier mass is only rough, and the interpolation's noise can make it far too light.", "These masses can depend strongly on the U, and with the same U two codes differed by a quarter in one of our tests. Real carriers in such a crystal may hop as small polarons, which are left out.", "Coordinates of k are in the reciprocal axes of the conventional cell.", "The remaining notes are on the crystal's structure and ground state.", "In our tests on oxides, the gap in r²SCAN with a U missed measured ones by 0.5 eV on average, and was about as often too wide as too narrow.", "r²SCAN+U can choose the wrong magnetic order, or give one to a crystal that really has none.", "With a U, an order of the d orbitals can distort a crystal far more than it really does."], "caution": "Some of these results are doubtful; see the notes after them.", "values": {"electron_mass_mₑ": 17, "electron_masses_by_direction_mₑ": {"in the ab plane": "over 50", "along c": 6.2}, "electron_density_of_states_mass_mₑ": 13, "effective_density_of_conduction_states_at_300_K_per_cm3": 1.2e+21, "conduction_bottom_at": "near k = (0.13, 0.2, 0)", "distance_to_the_next_conduction_band_of_its_spin_eV": 0.0, "distance_to_the_conduction_bottom_of_the_other_spin_eV": 1.94, "hole_mass_mₑ": 6.2, "hole_masses_by_direction_mₑ": {"in the ab plane": 4.9, "along c": 12}, "hole_density_of_states_mass_mₑ": 6.1, "effective_density_of_valence_states_at_300_K_per_cm3": 3.8e+20, "valence_top_at": "near k = (0.5, 0.5, 0.38)", "distance_to_the_next_valence_band_of_its_spin_eV": 0.0, "distance_to_the_valence_top_of_the_other_spin_eV": 0.02}, "structure": {"cell": {"a": 5.853, "c": 8.244}, "sites": [["Co", "4a", 0.001, 0.2431, 0], ["Fe", "4a", 0.2402, 0.4994, 0.7524], ["Al", "4a", 0.2539, 0.2556, 0.3764], ["O", "4a", 0.0003, 0.2569, 0.2553], ["O", "4a", 0.003, 0.74, 0.2476], ["O", "4a", 0.256, 0.5048, 0.5054], ["O", "4a", 0.2601, 0.498, 0.9967]], "relaxed_in": "r²SCAN+U (U = 2.3 eV on Co and 2.5 eV on Fe)", "starting_structure": "a calculated one from the Open Quantum Materials Database"}, "ground_state": {"method": "r²SCAN+U", "program": "dft", "energy_above_hull_meV_per_atom": 67, "magnetic_order": "ferromagnetic"}, "notes_on_the_results": {"notes": ["Electrons, whose edge lies at a point near k = (0.13, 0.2, 0): 150 mₑ in the ab plane and 6.18 along c, with a harmonic mean of 17.1. Their density-of-states mass, that of one band with both spins which would hold as many carriers as all their valleys do, is 13.5 mₑ. At the edge's own wavevector, the next band of its spin lies 0.18 eV higher. Among the states within 0.1 eV of the edge, that vertical distance falls to zero. The other spin's edge lies about 1.94 eV higher.", "The remaining notes are on the crystal's structure and ground state.", "The crystal's structure is within 0.1 Å of space group P4_122.", "The crystal's relaxation began in space group P4_122 with 28 atoms in the primitive cell, and didn't keep that symmetry."], "on_the_method": {"known_error": "We have no test on magnets or on bands as narrow as its electrons' and holes', whose masses depend strongly on the functional and the U, and whose real carriers often hop as small polarons."}}, "run_times": {"this_property": ["r²SCAN+U single point with band energies, 8 runs (28 atoms, 150 k-points, spin-polarised): from 45 s (bands at 35 k-points) to 2.8 min (bands at 160 k-points) on 16 vCPUs (Intel Xeon), summing to 15 min.", "BoltzTraP2, band interpolation and Boltzmann transport (28 atoms, 21 bands, 455 irreducible k-points): 8 s on 4 vCPUs (Intel Xeon).", "Together these used 4.1 vCPU-hours."]}}